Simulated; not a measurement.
{"formula": "CuTi3Sn2(PO4)6", "space_group": "P1", "property": "band gap", "method": {"name": "HSE06, without phonons or spin–orbit coupling, but for the values that name the coupling", "program": "dft", "known_error": "In our tests on nine magnetic oxides of copper, HSE06's gap was always wider than the measured one, by 1.4 eV on average."}, "notes": ["Excitations within a partly filled d shell can absorb light far below this gap.", "That is with the moments along c, and is only an estimate, since a magnet's band edges may be other states in the two methods.", "Coordinates of k are in the reciprocal axes of the conventional cell.", "The remaining notes are on the crystal's structure and ground state.", "r²SCAN binds monovalent Cu in oxides too weakly against divalent Cu and the metal, by about 0.1 eV for each Cu atom in our test against measurement. So it makes Cu₂O unstable against CuO and Cu, though the real one is stable.", "r²SCAN+U can choose the wrong magnetic order, or give one to a crystal that really has none."], "caution": "The crystal's structure or ground state is in some doubt; see the notes after the results.", "structure": {"cell": {"a": 8.279, "b": 8.363, "c": 9.074, "alpha": 62.8, "beta": 63.97, "gamma": 60.42}, "sites": [["Cu", "1a", 0, 0, 0], ["Ti", "1a", 0.3263, 0.3005, 0.0733], ["Ti", "1a", 0.5347, 0.5082, 0.4543], ["Ti", "1a", 0.838, 0.8077, 0.5479], ["Sn", "1a", 0.1471, 0.1254, 0.5993], ["Sn", "1a", 0.7112, 0.6622, 0.9657], ["P", "1a", 0.1463, 0.4091, 0.763], ["P", "1a", 0.2154, 0.9039, 0.261], ["P", "1a", 0.4396, 0.6836, 0.7609], ["P", "1a", 0.6423, 0.2023, 0.2604], ["P", "1a", 0.7087, 0.1139, 0.7731], ["P", "1a", 0.9313, 0.6136, 0.2564], ["O", "1a", 0.0504, 0.8819, 0.4339], ["O", "1a", 0.1357, 0.4648, 0.2123], ["O", "1a", 0.1579, 0.413, 0.9239], ["O", "1a", 0.1597, 0.2101, 0.7843], ["O", "1a", 0.1872, 0.8715, 0.1242], ["O", "1a", 0.2164, 0.1052, 0.2095], ["O", "1a", 0.2403, 0.8472, 0.78], ["O", "1a", 0.2942, 0.4721, 0.6008], ["O", "1a", 0.4061, 0.7523, 0.3017], ["O", "1a", 0.4411, 0.5034, 0.9166], ["O", "1a", 0.4959, 0.1885, 0.2109], ["O", "1a", 0.503, 0.6473, 0.5904], ["O", "1a", 0.5291, 0.1318, 0.9249], ["O", "1a", 0.5459, 0.3825, 0.3168], ["O", "1a", 0.5923, 0.7521, 0.746], ["O", "1a", 0.6746, 0.2658, 0.6038], ["O", "1a", 0.6764, 0.0242, 0.4254], ["O", "1a", 0.7825, 0.9133, 0.7492], ["O", "1a", 0.7846, 0.5211, 0.3135], ["O", "1a", 0.8249, 0.2073, 0.1171], ["O", "1a", 0.8743, 0.123, 0.805], ["O", "1a", 0.8893, 0.7946, 0.1067], ["O", "1a", 0.9119, 0.6533, 0.4176], ["O", "1a", 0.9432, 0.5621, 0.7406]], "relaxed_in": "r²SCAN+U (U = 1.4 eV on Ti)", "starting_structure": "a calculated one from the Materials Project"}, "values": {"band_gap_eV": 3.64, "gap_type": "direct", "valence_top_at": "zone-boundary point k = (0, 0.5, 0.5)", "conduction_bottom_at": "zone-boundary point k = (0, 0.5, 0.5)", "least_direct_gap_eV": 3.64, "band_gap_with_spin_orbit_eV": 3.63, "sizes_of_the_largest_moments_within_atomic_spheres_μB": {"Cu": 0.8}}, "ground_state": {"method": "r²SCAN+U", "program": "dft", "energy_above_hull_meV_per_atom": 42, "band_gap_eV": 1.02, "band_gap_with_spin_orbit_eV": 1.02, "magnetic_order": "ferromagnetic", "kind_of_order_is_decided_in_this_method": false}, "notes_on_the_results": {"notes": ["Both edges belong to the minority spin.", "The valence bands are as high at the zone-boundary point k = (0, 0, 0.5), to within 0.01 eV.", "The gap with spin–orbit coupling is HSE06's, less the 0.01 eV that the coupling takes from the gap in r²SCAN+U on this structure.", "The remaining notes are on the crystal's structure and ground state.", "The crystal's relaxation began in space group R3 with 36 atoms in the primitive cell, and didn't keep that symmetry.", "The magnetic order is undecided, since the lowest states are too close to rank with confidence. The spins lie 8.3 Å or more apart and hardly couple, so they would be paramagnetic at all but the lowest temperatures."]}, "run_times": {"this_property": ["HSE06 single point with band energies (36 atoms, 3×3×3 k-mesh, bands at 8 k-points, spin-polarised): 3.0 min on 32 vCPUs (AMD EPYC)."]}}